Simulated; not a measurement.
{"step": "cyclo[CCCH(O)CHCHCH]* → cyclo[CCCCH(O)CHCH]* + H*", "face": "Mo(321)", "about": "Part of a network of reactions for the thermal atomic layer deposition of Mo on itself. The slab was cut from the crystal at rev-vdW-DF2's lattice (a = 3.149 Å), and is 8.2 Å thick, with its lowest 45% of atoms held. It has narrow (110) terraces, between close-packed steps. In rev-vdW-DF2's tests of this slab with Cl, CO and an adatom, a finer k-mesh than the energies' moved an energy of adsorption by up to 0.02 eV (0.9%), a wider cell (where the site was the same) by 0.010 eV (0.5%), and more held layers by 0.007 eV (0.4%), where the percentages are of those energies' mean size.", "method": "Plane-wave PAW DFT in our DFT code. rev-vdW-DF2 made the structures and vibrations, from starts that learned potentials proposed, and r²SCAN+rVV10, optB88-vdW and RPBE are single points on those structures. optB88-vdW is close kin to rev-vdW-DF2, so their agreement shows little, and RPBE has no dispersion, so it binds large fragments too weakly. A star marks what is adsorbed. Each fragment is alone in its cell on a clean face, where a film that grows is crowded and rough. Energies are electronic, with no zero-point energy unless they say so. The slab is Mo66, with its lowest 30 atoms held, in a cell of 1.11 nm² by 25 Å, with a dipole correction. Its k-mesh is 2×2 shifted for structures and 3×3 for energies, which are extrapolated from a Gaussian smearing of 0.2 eV. Each energy had a search for lower electronic states. rev-vdW-DF2's also tested for a magnet, and the other methods have spin only where it found one. Wavenumbers are with the slab held still, so by the reduced mass the stretch of a bond to one of its atoms is too low, by up to about half where that atom is much the lighter. Reactants and products are each at their lowest found, and apart, from runs that aren't among those timed here. Atoms count as bonded within 1.22 times the sum of their covalent radii plus 0.1 Å, and hollows of different stacking aren't told apart.", "search": "The learned potential PET-MAD began 18 scans and 40 guesses with the bonds half made, and refined the lowest, which it also tried at 24 other places. Another learned potential climbed from 32 copies of the lowest tops. DFT tried 1 of the lowest paths, and a lower one may exist. Moves between sites and conformers are taken to be faster than the step. One calculator jumped between all these structures, which is the likely cause of any warning on its trajectory's energy.", "known_errors": ["Against 15 barriers of small molecules on Ru, Rh, Ir and NiAl, derived from measurements (three are those of functionals that match molecular beams, one of them RPBE), the mean absolute error was 0.41 eV (46% of the mean size) in rev-vdW-DF2, 0.50 (55%) in r²SCAN+rVV10, 0.35 (39%) in optB88-vdW and 0.16 (18%) in RPBE. On average rev-vdW-DF2 put the 7 from the gas 0.56 eV (77%) too low, the 5 splittings on the surface 0.29 eV (31%) too low and the 3 recombinations 0.28 eV (22%) too high. In rev-vdW-DF2, 29 differences between them of over 0.2 eV (0.87 on average) were 58% off, and 86% had the right sign. So rev-vdW-DF2 missed our pass mark (0.2 eV and 25%, with differences under 50% off and 85% right in sign). RPBE met it. Trends between faces are barely tested. No measured case had a halogen, a precursor or a large ligand, or was on Mo or a silicide.", "A random 162 steps were searched again on PET-MAD alone, about three times as hard and from another seed. In rev-vdW-DF2 its top was over 0.1 eV lower (about 14% of a typical barrier) in 24, and that much higher in 11. Only 10 of the lower ones were converged saddles that lead to the products, and those were at most 0.5 eV lower.", "As a test of the program alone, VASP made r²SCAN+rVV10 single points on the same structures for 1099 steps of smaller fragments without spin. Its barriers differed from our DFT code's by a mean 0.004 eV (0.6% of their mean size), and by at most 0.03."], "outcome": "The top is a saddle that was converged on DFT's forces, with a negative curvature along its mode. DFT relaxations from its two sides gave the structures before and after it. Those could stop at 0.05 eV/Å, so either may be a shelf and no true minimum.", "top_above_the_reactants_eV": {"rev-vdW-DF2": 0.95, "r²SCAN+rVV10": 0.98, "optB88-vdW": 1.07, "RPBE": 1.05, "range": "0.12 eV, 12% of their mean size (0.12 eV without RPBE)"}, "reaction_energy_eV": {"rev-vdW-DF2": 0.0, "r²SCAN+rVV10": -0.09, "optB88-vdW": 0.07, "RPBE": 0.06, "range": "0.16 eV, of values near zero (0.16 eV without RPBE)", "signs": "differ"}, "rates": {"about": "By transition-state theory, at kT/h over the highest in free energy of the top and the two sides, with no tunnelling, diffusion or count of equivalent paths. Where two fragments meet, a constant is per site, and is to be multiplied by both coverages. The adsorbate's atoms vibrate harmonically on a rigid slab, with imaginary modes and those under 50 cm⁻¹ raised to that, which understates the entropy of what is loosely bound.", "°C": [200, 300, 400], "forward": {"rev-vdW-DF2_zero_point_change_to_the_top_eV": -0.19, "rev-vdW-DF2_prefactor_over_the_top_at_300_°C_per_s": "6.6e+12", "log10_rate_constant_per_s": {"rev-vdW-DF2": [4.7, 6.2, 7.2], "r²SCAN+rVV10": [4.4, 5.9, 7.0], "optB88-vdW": [3.4, 5.1, 6.3], "RPBE": [3.6, 5.3, 6.5], "range": [1.3, 1.1, 0.9], "range_without_RPBE": [1.3, 1.1, 0.9]}}, "backward": {"rev-vdW-DF2_zero_point_change_to_the_top_eV": -0.05, "rev-vdW-DF2_prefactor_over_the_top_at_300_°C_per_s": "7.1e+12", "log10_rate_constant_per_s": {"rev-vdW-DF2": [3.2, 4.9, 6.1], "r²SCAN+rVV10": [1.9, 3.9, 5.3], "optB88-vdW": [2.7, 4.5, 5.8], "RPBE": [2.8, 4.6, 5.9], "range": [1.3, 1.0, 0.8], "range_without_RPBE": [1.3, 1.0, 0.8]}}}, "in_rev-vdW-DF2": {"apart": {"cyclo[CCCH(O)CHCHCH]*": "O to 2 Mo; C to 1 Mo (×2); C to 4 Mo; C to 3 Mo; C to 2 Mo", "H*": "H to 2 Mo", "cyclo[CCCCH(O)CHCH]*": "O to 2 Mo; C to 1 Mo (×2); C to 4 Mo; C to 3 Mo (×2); C to 2 Mo"}, "along_the_path": {"before": {"eV_against_the_top_on_the_structures_mesh": -0.94, "parting_C6–H7_Å": 1.1, "bonded": "O to 2 Mo; C to 1 Mo (×2); C to 4 Mo; C to 3 Mo; C to 2 Mo"}, "top": {"eV_against_the_top_on_the_structures_mesh": 0.0, "parting_C6–H7_Å": 1.55, "bonded": "O to 2 Mo; C to 1 Mo (×2); C to 4 Mo; C to 3 Mo; C to 2 Mo (×2); H to 1 Mo"}, "after": {"eV_against_the_top_on_the_structures_mesh": -0.44, "parting_C6–H7_Å": 2.26, "bonded": "O to 2 Mo; C to 1 Mo (×2); C to 4 Mo; C to 3 Mo; C to 2 Mo (×2); H to 3 Mo"}}, "at_the_top": {"bonds_to_the_slab_Å": {"O1–Mo(s)": [2.11, 2.12], "C2–Mo(s)": [2.4], "C4–Mo(s)": [2.18, 2.31, 2.51, 2.56], "C5–Mo(s)": [2.14, 2.19, 2.2], "C6–Mo(s)": [2.25, 2.61], "H7–Mo(s)": [1.89], "C8–Mo(s)": [2.21], "C10–Mo(s)": [2.37, 2.42]}, "own_bonds_Å": {"O1–C2": 1.47, "C2–C4": 1.53, "C4–C5": 1.45, "C5–C6": 1.4, "C6–C8": 1.44, "C2–C10": 1.57, "C8–C10": 1.5}, "bader_charge_e": -2.6, "bader_charges_e": {"O1": -1.06, "C2": 0.41, "C4": -0.54, "C5": -0.63, "C6": -0.3, "C8": -0.19, "C10": -0.31}, "work_function_eV": {"clean": 4.45, "with_it": 4.19}, "d_band_centre_of_the_bonded_atoms_when_clean_eV": -0.19, "largest_move_of_a_slab_atom_Å": 0.23, "wavenumbers_cm-1": "1157i 211 220 225 286 314 338 390 438 459 486 512 539 561 621 661 773 802 872 903 925 956 1001 1082 1107 1195 1227 1262 1326 1435 2878 3020 3040", "structure_Å": "O1 0.00 0.00 1.55; C2 -0.09 1.46 1.68; H3 0.56 1.77 2.52; C4 0.31 2.14 0.36; C5 -0.08 3.54 0.36; C6 -1.23 4.07 0.94; H7 -1.95 5.35 0.43; C8 -2.03 3.24 1.80; H9 -2.67 3.68 2.57; C10 -1.60 1.81 1.93; H11 -1.99 1.31 2.82; Mo(s) 0.73 -1.37 0.10; Mo(s) -1.47 0.34 0.08; Mo(s) 0.84 1.13 -1.49; Mo(s) -1.25 2.97 -1.41; Mo(s) 1.78 3.57 -0.71; Mo(s) -0.34 5.52 -0.53; Mo(s) -3.19 2.30 0.17"}}, "run_times": ["a search for a fragment's poses with the learned potential PET-MAD (77 atoms): 1,163 s on 16 vCPUs (Intel Xeon).", "a search for a step's saddles with the learned potential PET-MAD (77 atoms): 364 s on 16 vCPUs (Intel Xeon).", "rev-vdW-DF2 search for a saddle and its ends in our DFT code, with the learned potential PET-MAD choosing the steps (77 atoms): 1,932 s on 16 vCPUs (Intel Xeon).", "rev-vdW-DF2 relaxation of a slab in our DFT code (66 atoms): 29 s on 16 vCPUs (AMD EPYC).", "rev-vdW-DF2 single point on a slab in our DFT code, with a search for lower electronic states, 3 runs (66 to 77 atoms): 16 to 1,168 s each on 16 vCPUs (AMD EPYC, Intel Xeon).", "r²SCAN+rVV10 single point on a slab in our DFT code, with a search for lower electronic states, 2 runs (66 to 77 atoms): 117 to 658 s each on 16 vCPUs (AMD EPYC, Intel Xeon).", "optB88-vdW single point on a slab in our DFT code, with a search for lower electronic states, 2 runs (66 to 77 atoms): 36 to 178 s each on 16 vCPUs (AMD EPYC, Intel Xeon).", "RPBE single point on a slab in our DFT code, with a search for lower electronic states, 2 runs (66 to 77 atoms): 34 to 88 s each on 16 vCPUs (AMD EPYC).", "searches for saddles and their ends with a learned potential, and not DFT (77 atoms): 19 s on one shared H100.", "rev-vdW-DF2 force constants of an adsorbate by finite differences in our DFT code, 2 runs (77 atoms): 627 to 634 s each on 16 vCPUs (AMD EPYC)."]}